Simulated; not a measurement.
{"formula": "Sc11Co4Al9", "space_group": "Cmmm", "property": "plasma frequency and Fermi velocity", "method": {"name": "r²SCAN", "program": "The DFT code and BoltzTraP2 26.3.1", "known_error": "In our tests on 28 metals, its plasma frequencies missed the measured ones by 13% in the median and were mostly too high, most of all in the magnets Fe and FeSn, at 1.7 and 2.6 times the measured."}, "notes": ["BoltzTraP2 interpolated the bands from 228 irreducible k-points. The sums over the Fermi surface are at 300 K, without spin–orbit coupling. The plasma frequency is Drude's, unscreened. All electrons are taken to have one mean free path λ, which isn't calculated. Correlations that make electrons heavier are left out.", "These are the figures of the magnetic order that is given, and can change much with that order.", "The remaining notes are on the crystal's structure and ground state.", "r²SCAN can give a metal moments that are too large, or that the real one lacks, and can choose the wrong order."], "caution": "The crystal's structure or ground state is in some doubt; see the notes after the results.", "values": {"plasma_frequency_eV": 2.36, "rms_fermi_velocity_1e5_m_per_s": 2.91, "resistivity_times_mean_free_path_1e-16_ohm_m2": 29.9, "lowest_plasma_frequency_eV": 1.02, "highest_plasma_frequency_eV": 3.48, "resistivity_times_mean_free_path_along_best_axis_1e-16_ohm_m2": 15.6, "resistivity_times_mean_free_path_along_worst_axis_1e-16_ohm_m2": 109}, "structure": {"cell": {"a": 13.31, "b": 19.932, "c": 3.24}, "sites": [["Sc", "2a", 0, 0, 0], ["Sc", "4g", 0.3092, 0, 0], ["Sc", "4i", 0, 0.1611, 0], ["Sc", "4i", 0, 0.3742, 0], ["Sc", "8p", 0.242, 0.171, 0], ["Co", "8q", 0.1553, 0.3983, 0.5], ["Al", "2c", 0.5, 0, 0.5], ["Al", "8q", 0.1024, 0.267, 0.5], ["Al", "8q", 0.1497, 0.0697, 0.5]], "relaxed_in": "r²SCAN", "starting_structure": "a calculated one from the Alexandria database"}, "ground_state": {"method": "r²SCAN", "program": "dft", "energy_above_hull_meV_per_atom": 0, "magnetic_order": "antiferromagnetic", "kind_of_order_is_decided_in_this_method": false}, "notes_on_the_results": {"notes": ["The plasma frequency is 3.48 eV along c, 1.89 along a and 1.02 along b, with a root mean square of 2.36. On their own k-mesh, these sums have 0.45 states per eV and atom at the Fermi level.", "The resistivity times λ is 15.6 × 10⁻¹⁶ Ω m² along c, 36.8 along a and 109 along b, with a harmonic mean of 29.9.", "The remaining notes are on the crystal's structure and ground state.", "The magnetic order is undecided, since the lowest states are too close to rank with confidence."]}, "run_times": {"this_property": ["r²SCAN single point with band energies, 5 runs (24 atoms, 216 k-points, spin-polarised): from 85 s (bands at 36 k-points) to 3.6 min (bands at 320 k-points) on 16 vCPUs (AMD EPYC), summing to 13 min.", "BoltzTraP2, band interpolation and Boltzmann transport, 3 runs (24 atoms): from 5 s (22 bands, 36 irreducible k-points) to 6 s (26 bands, 228 irreducible k-points) on 4 vCPUs (AMD EPYC), summing to 17 s.", "Together these used 3.4 vCPU-hours."]}}